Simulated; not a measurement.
{"formula": "Nb3SI4Br3", "space_group": "P3m1", "property": "spin–orbit splittings at the band edges", "method": {"name": "r²SCAN with spin–orbit coupling", "program": "dft", "known_error": "In our tests on 11 semiconductors with no atom heavier than tellurium, r²SCAN's split-off energies were typically 5% under the measured ones (in Carrier and Wei, arXiv:cond-mat/0403409), while its gaps are usually too narrow, and its spin splittings have had only one test against measurement (Sakano et al., arXiv:1205.3005)."}, "notes": ["The bands, and so the gap, were made self-consistent with spin–orbit coupling, with no atom moved.", "Coordinates of k are in the reciprocal axes of the conventional cell."], "caution": "The crystal's structure or ground state is in some doubt; see the notes after the results.", "structure": {"cell": {"a": 7.447, "c": 6.57}, "sites": [["Nb", "3d", 0.1294, 0.8706, 0], ["S", "1a", 0, 0, 0.263], ["I", "1b", "1/3", "2/3", 0.7716], ["I", "3d", 0.5028, 0.4972, 0.2402], ["Br", "3d", 0.8351, 0.1649, 0.7446]], "relaxed_in": "r²SCAN+rVV10", "starting_structure": "a calculated one, made by putting other elements into a structure from the Materials Project or the Crystallography Open Database and relaxing it with the learned potential PET-OMat"}, "values": {"r²SCAN_gap_without_the_coupling_eV": 0.91, "r²SCAN_gap_with_the_coupling_eV": 0.84, "valence_top_at": "near k = (0, 0, 0.04)", "conduction_bottom_at": "near k = (0.08, 0, 0)", "valence_spin_splitting_meV": 4, "valence_spin_splitting_coefficient_α_eV_Å": "under 0.05", "conduction_spin_splitting_meV": 8, "conduction_spin_splitting_coefficient_α_eV_Å": "under 0.05"}, "ground_state": {"method": "r²SCAN+rVV10", "program": "dft", "energy_above_hull_meV_per_atom": 0, "magnetic_order": "none"}, "notes_on_the_results": {"notes": ["Without the coupling, neither edge is a threefold level that lies clear of the other bands, so no split-off energy is given.", "Spins at the valence edge: the band's two branches lie 3.8 meV apart. The edge lies 0.040 Å⁻¹ from Γ, where time reversal makes them meet, and under 1 meV higher than the band there. Near Γ they have no splitting that is linear in k, or one with a coefficient under 0.05 eV Å. The fit gives about 0.048, which is too small to be resolved here.", "Spins at the conduction edge: the band's two branches lie 7.5 meV apart. The edge lies 0.081 Å⁻¹ from Γ, where time reversal makes them meet, and under 1 meV lower than the band there. Near Γ they have no splitting that is linear in k, or one with a coefficient under 0.05 eV Å. The fit gives about 0.049, which is too small to be resolved here.", "The remaining notes are on the crystal's structure and ground state.", "At its size, the gap in r²SCAN+rVV10 is typically 20 to 40% too narrow, by our tests, and can be under half the real one."]}, "run_times": {"this_property": ["r²SCAN single point, 2 runs (11 atoms): 17 s (36 k-points) and 35 s (150 k-points) on 4 vCPUs (Intel Xeon).", "r²SCAN single point with band energies (11 atoms, 5×5×5 k-mesh, bands at 79 k-points): 22 s on 16 vCPUs (Intel Xeon).", "r²SCAN single point with band energies (11 atoms, 5×5×5 k-mesh, bands at 19 k-points): 35 s on 4 vCPUs (Intel Xeon).", "r²SCAN+SOC single point with band energies (11 atoms, 4×4×4 k-mesh, with a search for the band edges over many further k-points): 32 s on 16 vCPUs (AMD EPYC).", "Together these used 20 vCPU-minutes."]}}